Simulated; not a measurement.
{"formula": "Li2HfI6", "space_group": "R-3", "property": "refractive index and optical absorption", "method": {"name": "r²SCAN+rVV10 by independent particles, moved to HSE06's gap, without excitons, local fields, phonons or spin–orbit coupling", "program": "dft", "known_error": "In our tests on 54 crystals with direct gaps over 1.2 eV, it missed the refractive index measured below the gap by 3% on average, while Abbe numbers were about a quarter too high, and absorption near the edge was often only half the measured."}, "notes": ["Local fields would lower the index and the absorption most for light polarised perpendicular to its layers. In our tests on four layered semiconductors, that index less the one within the layers was 0.2 to 0.6 too high, so a large birefringence may be half the real one, and a small one many times too small or of the wrong sign. If p, d or f levels of I form a band edge, spin–orbit coupling mixes them, which can brighten a weak or forbidden transition, though not one that parity forbids, and can shrink the spread between polarisations.", "The onsets share the error of HSE06's gap. In our tests on 150 semiconductors to which it gave 1 to 4 eV, HSE06 missed the measured gap by 0.3 eV on average, and was up to about 1 eV too narrow in ionic ones.", "The remaining notes are on the crystal's structure and ground state.", "The gap of a halide in r²SCAN+rVV10 is typically 25 to 35% too narrow, by our tests.", "With spin–orbit coupling a gap in r²SCAN+rVV10 is usually too narrow, so it needn't be nearer the real one than the gap without."], "caution": "Some of these results are doubtful; see the notes after them.", "values": {"refractive_index_at_long_wavelengths": 2.21, "electronic_permittivity": 4.86, "refractive_index_at_589_nm": 2.35, "refractive_index_at_589_nm_by_polarisation": {"across c": 2.35, "along c": 2.34}, "birefringence_at_long_wavelengths": 0.012, "birefringence_at_589_nm": 0.009, "abbe_number": 9.5, "onset_of_direct_absorption_at_1_per_μm_eV": 3.12, "onset_above_band_gap_eV": 0.11, "onset_of_direct_absorption_at_10_per_μm_eV": 3.31, "direct_absorption_at_589_nm_per_μm": 0, "efficiency_of_an_ideal_solar_cell_0.5_μm_thick_by_direct_absorption_percent": 3.2}, "structure": {"cell": {"a": 7.196, "c": 20.359}, "sites": [["Li", "6c", 0, 0, 0.3327], ["Hf", "3a", 0, 0, 0], ["I", "18f", 0.0019, 0.3223, 0.0818]], "relaxed_in": "r²SCAN+rVV10", "starting_structure": "a calculated one, made by putting other elements into a structure from the Materials Project or the Crystallography Open Database and relaxing it with the learned potential PET-OMat"}, "ground_state": {"method": "r²SCAN+rVV10", "program": "dft", "energy_above_hull_meV_per_atom": 0, "magnetic_order": "none"}, "notes_on_the_results": {"notes": ["Every transition is moved up by 0.60 eV, which makes the least direct gap 3.09 eV, as in HSE06. The band gap in HSE06 is 3.01 eV, and without phonons nothing is absorbed between the two.", "The transition across r²SCAN+rVV10's least direct gap, at Γ, is weak: its Kane energy 2|p|²/m is 0.82 eV, as a mean over polarisations (0.00 across c and 2.5 along c). The first transition at that point whose mean Kane energy is 1 eV or more lies 0.33 eV higher.", "Some polarisation reaches 1 per μm at 3.09 eV, and at 3.18 eV all of them do, a spread of 0.09 eV. By axis, it is first reached at 3.18 eV across c and 3.09 eV along c.", "Up to 10 eV, the mean ε₂, smoothed by 0.1 eV, has peaks of 5.9 at 3.6 eV and 7.7 at 7.4 eV.", "Sunlight (AM1.5G) offers 1.8 mA/cm² above the band gap of 3.01 eV, of which a film 500 nm thick on a mirror, with no reflection at its front, absorbs 1.3 by direct transitions. With only the radiative loss of a perfect absorber with that gap, a film's efficiency would be 3.2%.", "Spin–orbit coupling, which is left out, narrows the least direct gap by 0.41 eV, and may move the onsets by as much. The Abbe number would be lower, with the edge so near to blue light. A solar cell's efficiency could be far from this one."]}, "run_times": {"this_property": ["HSE06 single point with band energies (9 atoms, 50 k-points, bands at 2 k-points): 59 s on 16 vCPUs (Intel Xeon).", "r²SCAN+rVV10 single point with independent-particle optics (9 atoms, 4×4×4 k-mesh, 125 bands, k·p interpolation between the k-points): 63 s on 4 vCPUs (Intel Xeon).", "r²SCAN+rVV10 single point with independent-particle optics (9 atoms, 4×4×4 k-mesh, 1 k-point for the optics, 24 empty bands): 44 s on 4 vCPUs (Intel Xeon).", "Together these used 23 vCPU-minutes."]}}